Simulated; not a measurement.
{"material": "amorphous SiO₂/largely crystalline HfO₂ with an oxide layer of 75% W and 25% Ge", "family": "dipole layers between amorphous silica and largely crystalline hafnia", "design": {"dopant": "W", "codopant": "Ge", "share": 25}, "added_cations_1e14_per_cm2": {"Ge": 1.81, "W": 5.44}, "method": "Learned potentials made this structure. NEP89 quenched the two films, and PET-MAD relaxed them, and then, with every mass set to 25 u, melted the middle of the stack at 5000 K, held it at 3200 K for 4.5 ps, cooled it to 1400 K in 9 ps and then to 100 K, and relaxed it. r²SCAN at 500 eV (PAW, Γ point, dipole correction) then relaxed it for up to 12 steps, towards 0.12 eV/Å. Atoms tagged 0 stayed where the potentials put them, and those tagged 2 moved as one body. The undoped stacks' and crystalline oxides' values were calculated beforehand in the DFT code, with the same PAW files. A threshold shift is the vacuum step of a blank, which is the same stack with a layer of HfO₂, less this stack's.", "check_against_measurements": "This method missed its check: for six elements, differences between mean shifts were 0.32 V off, where 0.25 was allowed and predicting no change gives 0.44. That supports a large change's direction, and not its size. The other quantities are unchecked. No measured shift was compared for Ge. No measured shift was compared for W.", "limits": "There is no silicon channel, gate metal or fixed charge, and the layer was put at the interface by hand. The potentials have no explicit long-range electrostatics. PET-MAD's energies favour large dipoles more than r²SCAN's do, so it probably exaggerates differences between layers. The slab's free faces can set its gap. The melt's height is fixed by an assumed volume for each oxide, which the added thickness mostly repeats.", "note": "This is one small glass. Its step scatters from glass to glass by 0.6 to 1.2 V, depending on the layer, so only the mean of many is a prediction. A state's shares are as the DFT code divides it among the atoms, and another division would give other shares.", "zero_of_the_shifts": "The blank only adds HfO₂ to HfO₂, which should shift nothing, yet its vacuum step lies 0.26 ± 0.05 V from that of the stack with no layer, for an unknown cause. So the zero of these shifts is unsure by about that much, and those from the blank were mostly more negative than the measured ones.", "threshold_shift_of_all_cells_V": {"mean": -0.291, "standard_error": 0.09, "cells": 120, "mean_from_the_stack_with_no_layer": -0.028}, "r2SCAN": {"vacuum_step_hafnia_less_silica_eV": -1.434, "slab_gap_eV": 3.402, "highest_filled_state_shares": {"O": 0.94, "Si": 0.0, "Hf": 0.03, "W": 0.01, "Ge": 0.01}, "lowest_empty_state_shares": {"O": 0.41, "Si": 0.0, "Hf": 0.04, "W": 0.55, "Ge": 0.01}, "threshold_shift_V": -0.211, "largest_force_left_eV_per_angstrom": 0.084, "dopants": {"Ge": {"effective_coordination_number": 3.93, "oxygen_bond_angstrom": 1.75, "share_of_its_oxygens_on_Si": 0.38, "share_of_its_oxygens_on_Hf": 0.25}, "W": {"effective_coordination_number": 4.4, "oxygen_bond_angstrom": 1.829, "share_of_its_oxygens_on_Si": 0.04, "share_of_its_oxygens_on_Hf": 0.7}}, "Si_O_Si_bridges": 46, "oxygens_on_one_Si": 4, "O_O_bonds": 0}, "structure_from_the_learned_potentials": {"cell_angstrom": [10.5, 10.5, 30.0], "elements": "O O O O O O Si Si Si O O O Si O Si Si Si Si O O O O O Si O O O Si O O Si O O O Si O O O Si O O Si O O O O O Si Si O Si O O O O O Si O O Si O Si O Si Si Si O O Si O O O O Hf Hf O Hf Hf O O Hf O O O Hf O O O O O O O Hf O Hf O O O O O Hf Hf O O O Hf Hf Hf O Hf O Hf O O O Hf O Hf O O O O O Hf O O O O O Hf O O Hf O Hf O O O Hf O O Hf Hf O O O W W W O O O O O O O O O O O O Ge W Ge W O O W O O O O O O", "tags": "110011000000110100011000011101011011011011000001000010111000010101010111122221121222212121222121212221222112111121121212212111122212111111112212111111111111111111111111111111", "positions_angstrom": [[0.766, 5.216, 11.696], [3.161, 5.34, 10.476], [2.245, 6.961, 5.792], [9.739, 0.756, 5.005], [9.409, 9.968, 11.587], [7.456, 10.076, 9.629], [4.377, 3.445, 6.573], [8.325, 4.834, 6.353], [2.793, 5.748, 6.72], [3.972, 4.904, 5.941], [1.731, 2.239, 8.643], [9.006, 8.667, 5.333], [5.288, 10.413, 11.996], [4.233, 9.287, 12.486], [6.05, 4.673, 8.581], [7.985, 0.078, 11.099], [5.438, 9.182, 6.409], [8.047, 7.608, 6.13], [8.058, 1.578, 6.776], [2.243, 3.083, 11.165], [7.144, 5.207, 20.222], [2.16, 9.079, 7.542], [0.265, 2.458, 6.582], [9.608, 6.411, 8.364], [4.755, 3.789, 8.133], [6.973, 3.855, 9.654], [2.499, 7.287, 12.895], [0.44, 10.099, 11.053], [3.973, 8.956, 5.734], [8.698, 4.215, 11.639], [6.451, 1.424, 6.653], [7.996, 1.711, 11.005], [6.983, 2.02, 16.843], [10.213, 9.863, 7.212], [9.966, 4.779, 10.824], [10.459, 3.543, 9.893], [1.187, 9.284, 5.135], [5.459, 6.013, 9.338], [6.029, 2.449, 13.481], [9.506, 5.06, 7.466], [9.474, 6.03, 9.918], [2.292, 4.629, 11.621], [5.422, 9.258, 8.052], [1.712, 4.614, 7.192], [3.032, 2.526, 6.459], [6.487, 8.022, 6.003], [5.645, 2.652, 5.941], [3.885, 6.461, 9.563], [9.346, 2.083, 5.916], [3.34, 6.514, 8.032], [2.411, 8.58, 6.006], [6.914, 4.845, 7.2], [6.862, 10.018, 12.142], [8.411, 7.38, 7.739], [0.465, 9.4, 9.636], [4.246, 2.11, 17.101], [1.162, 2.481, 10.124], [0.404, 7.352, 8.135], [8.251, 6.157, 5.416], [1.647, 2.975, 7.214], [6.047, 0.08, 5.85], [2.987, 8.435, 11.858], [5.942, 1.275, 8.186], [7.499, 3.266, 11.074], [10.173, 9.781, 5.591], [5.95, 10.414, 9.076], [8.738, 3.546, 5.432], [5.017, 0.157, 10.396], [0.667, 8.96, 8.156], [7.444, 2.033, 14.163], [0.667, 1.165, 10.862], [5.115, 1.192, 12.974], [0.777, 8.349, 18.686], [1.996, 4.432, 23.463], [8.993, 4.426, 23.469], [0.244, 0.29, 23.171], [0.249, 7.015, 24.564], [7.554, 7.068, 21.2], [5.596, 6.916, 21.646], [7.247, 5.541, 23.184], [2.512, 1.231, 16.534], [7.247, 0.292, 23.178], [5.498, 5.872, 24.995], [0.228, 3.012, 22.98], [3.745, 1.762, 24.564], [10.469, 3.081, 19.976], [1.994, 0.622, 24.981], [1.328, 2.64, 17.302], [5.493, 3.06, 24.948], [9.409, 3.256, 15.994], [2.004, 8.315, 24.927], [3.763, 8.264, 22.976], [0.24, 1.764, 24.563], [8.527, 4.002, 18.458], [3.754, 7.017, 24.563], [6.689, 6.459, 17.288], [9.0, 8.313, 24.941], [4.495, 1.845, 19.796], [2.0, 5.876, 24.987], [1.988, 3.062, 24.93], [5.499, 9.677, 23.459], [0.398, 5.274, 20.364], [8.996, 0.617, 24.989], [3.749, 0.292, 23.169], [5.504, 8.314, 24.939], [7.443, 0.129, 20.625], [2.458, 8.807, 17.823], [5.499, 4.426, 23.472], [1.926, 9.717, 21.406], [0.352, 1.428, 21.078], [0.084, 10.48, 19.791], [3.786, 7.06, 20.998], [5.491, 0.617, 24.987], [8.815, 9.22, 21.367], [1.218, 10.166, 16.765], [7.243, 1.763, 24.571], [5.535, 10.104, 21.239], [8.995, 9.676, 23.462], [0.417, 4.954, 18.38], [9.002, 5.87, 24.993], [3.753, 3.013, 22.983], [6.873, 7.681, 19.488], [3.751, 5.539, 23.179], [9.882, 10.083, 17.707], [4.493, 6.178, 19.233], [2.381, 1.704, 21.004], [3.098, 3.97, 19.109], [8.987, 3.06, 24.947], [7.241, 3.01, 22.986], [1.997, 9.681, 23.456], [9.583, 6.885, 20.498], [0.246, 5.538, 23.178], [3.612, 0.026, 20.4], [2.956, 0.155, 18.462], [0.307, 8.517, 20.661], [8.801, 1.512, 21.29], [9.078, 0.352, 15.923], [2.506, 2.266, 14.8], [7.136, 8.572, 17.667], [4.933, 4.239, 21.215], [0.243, 8.263, 22.978], [7.252, 7.017, 24.57], [8.28, 3.311, 20.269], [7.253, 8.262, 22.981], [2.307, 7.742, 15.926], [2.023, 4.328, 21.384], [6.093, 5.583, 18.728], [3.508, 3.306, 20.619], [5.706, 1.762, 18.093], [5.75, 3.928, 18.242], [1.679, 9.416, 11.832], [9.562, 1.654, 18.102], [6.426, 9.111, 15.714], [1.688, 6.848, 20.849], [6.312, 3.346, 12.162], [4.511, 7.302, 14.507], [8.935, 8.428, 17.121], [8.052, 10.002, 18.861], [5.7, 10.499, 18.149], [9.195, 4.625, 21.455], [3.53, 7.828, 10.422], [8.32, 1.851, 15.672], [4.707, 8.674, 15.6], [3.441, 3.666, 14.529], [2.376, 6.489, 14.625], [2.957, 4.697, 13.113], [3.562, 8.574, 19.743], [10.164, 3.322, 17.715], [3.666, 10.148, 15.549], [5.142, 3.33, 14.501], [0.773, 5.949, 14.581], [6.897, 1.914, 19.668], [4.476, 8.13, 17.289], [3.192, 5.073, 15.569]]}, "structure_after_r2SCAN": {"cell_angstrom": [10.5, 10.5, 30.0], "elements": "O O O O O O Si Si Si O O O Si O Si Si Si Si O O O O O Si O O O Si O O Si O O O Si O O O Si O O Si O O O O O Si Si O Si O O O O O Si O O Si O Si O Si Si Si O O Si O O O O Hf Hf O Hf Hf O O Hf O O O Hf O O O O O O O Hf O Hf O O O O O Hf Hf O O O Hf Hf Hf O Hf O Hf O O O Hf O Hf O O O O O Hf O O O O O Hf O O Hf O Hf O O O Hf O O Hf Hf O O O W W W O O O O O O O O O O O O Ge W Ge W O O W O O O O O O", "tags": "110011000000110100011000011101011011011011000001000010111000010101010111122221121222212121222121212221222112111121121212212111122212111111112212111111111111111111111111111111", "positions_angstrom": [[0.74, 5.235, 11.659], [3.16, 5.382, 10.477], [2.245, 6.961, 5.792], [9.739, 0.756, 5.005], [9.401, 10.005, 11.587], [7.45, 10.093, 9.639], [4.377, 3.445, 6.573], [8.325, 4.834, 6.353], [2.793, 5.748, 6.72], [3.972, 4.904, 5.941], [1.731, 2.239, 8.643], [9.006, 8.667, 5.333], [5.264, 10.433, 11.976], [4.238, 9.281, 12.485], [6.05, 4.673, 8.581], [7.97, 0.107, 11.108], [5.438, 9.182, 6.409], [8.047, 7.608, 6.13], [8.058, 1.578, 6.776], [2.231, 3.118, 11.142], [6.847, 5.207, 20.071], [2.16, 9.079, 7.542], [0.265, 2.458, 6.582], [9.608, 6.411, 8.364], [4.755, 3.789, 8.133], [7.0, 3.862, 9.624], [2.422, 7.316, 12.812], [0.429, 10.137, 11.037], [3.973, 8.956, 5.734], [8.676, 4.226, 11.642], [6.451, 1.424, 6.653], [7.962, 1.74, 11.018], [6.726, 2.08, 16.7], [10.213, 9.863, 7.212], [9.934, 4.79, 10.812], [10.44, 3.569, 9.866], [1.187, 9.284, 5.135], [5.464, 6.016, 9.336], [5.911, 2.514, 13.4], [9.506, 5.06, 7.466], [9.443, 6.044, 9.914], [2.264, 4.665, 11.59], [5.422, 9.258, 8.052], [1.712, 4.614, 7.192], [3.032, 2.526, 6.459], [6.487, 8.022, 6.003], [5.645, 2.652, 5.941], [3.898, 6.484, 9.555], [9.346, 2.083, 5.916], [3.34, 6.514, 8.032], [2.411, 8.58, 6.006], [6.914, 4.845, 7.2], [6.838, 10.064, 12.149], [8.411, 7.38, 7.739], [0.446, 9.416, 9.629], [3.97, 2.128, 16.986], [1.145, 2.511, 10.11], [0.404, 7.352, 8.135], [8.251, 6.157, 5.416], [1.647, 2.975, 7.214], [6.047, 0.08, 5.85], [2.979, 8.468, 11.819], [5.942, 1.275, 8.186], [7.468, 3.293, 11.069], [10.173, 9.781, 5.591], [5.947, 10.414, 9.071], [8.738, 3.546, 5.432], [4.996, 0.148, 10.376], [0.667, 8.96, 8.156], [7.333, 2.112, 14.06], [0.628, 1.204, 10.842], [5.027, 1.238, 12.898], [0.508, 8.342, 18.605], [1.698, 4.391, 23.348], [8.695, 4.385, 23.354], [-0.054, 0.249, 23.056], [-0.049, 6.974, 24.449], [7.248, 7.053, 21.07], [5.3, 6.865, 21.541], [6.949, 5.5, 23.069], [2.262, 1.19, 16.418], [6.949, 0.251, 23.063], [5.2, 5.83, 24.88], [-0.07, 2.971, 22.865], [3.447, 1.721, 24.449], [10.205, 3.093, 19.858], [1.696, 0.581, 24.866], [1.077, 2.581, 17.231], [5.195, 3.019, 24.833], [9.228, 3.304, 15.911], [1.706, 8.274, 24.812], [3.465, 8.223, 22.86], [-0.058, 1.722, 24.448], [8.296, 4.073, 18.324], [3.456, 6.976, 24.448], [6.401, 6.496, 17.147], [8.702, 8.272, 24.826], [4.217, 1.828, 19.68], [1.702, 5.834, 24.872], [1.69, 3.021, 24.815], [5.201, 9.636, 23.344], [0.105, 5.275, 20.294], [8.698, 0.576, 24.874], [3.45, 0.251, 23.054], [5.206, 8.272, 24.824], [7.16, 0.15, 20.531], [2.19, 8.773, 17.733], [5.201, 4.385, 23.356], [1.645, 9.676, 21.296], [0.059, 1.46, 20.978], [-0.2, 10.492, 19.714], [3.496, 7.017, 20.883], [5.192, 0.576, 24.872], [8.515, 9.224, 21.257], [0.961, 10.13, 16.682], [6.945, 1.722, 24.456], [5.248, 10.092, 21.119], [8.697, 9.635, 23.347], [0.21, 4.959, 18.302], [8.704, 5.829, 24.878], [3.455, 2.972, 22.867], [6.573, 7.674, 19.367], [3.453, 5.498, 23.064], [9.604, 10.118, 17.607], [4.196, 6.192, 19.083], [2.094, 1.677, 20.876], [2.818, 3.971, 18.992], [8.688, 3.019, 24.832], [6.943, 2.969, 22.871], [1.699, 9.64, 23.34], [9.29, 6.873, 20.41], [-0.053, 5.497, 23.063], [3.33, 0.008, 20.288], [2.721, 0.122, 18.335], [0.016, 8.522, 20.56], [8.513, 1.537, 21.163], [8.866, 0.408, 15.835], [2.319, 2.298, 14.718], [6.85, 8.606, 17.557], [4.637, 4.229, 21.101], [-0.055, 8.222, 22.863], [6.953, 6.976, 24.455], [8.002, 3.318, 20.091], [6.955, 8.22, 22.866], [2.144, 7.733, 15.843], [1.735, 4.293, 21.274], [5.804, 5.615, 18.583], [3.225, 3.284, 20.489], [5.453, 1.808, 17.957], [5.484, 3.944, 18.11], [1.713, 9.5, 11.784], [9.239, 1.7, 18.04], [6.199, 9.196, 15.582], [1.395, 6.822, 20.766], [6.221, 3.409, 12.087], [4.342, 7.281, 14.476], [8.655, 8.471, 17.011], [7.774, 10.007, 18.776], [5.477, 10.548, 17.969], [8.885, 4.59, 21.343], [3.547, 7.864, 10.392], [8.13, 1.921, 15.6], [4.491, 8.722, 15.498], [3.307, 3.673, 14.513], [2.258, 6.487, 14.531], [2.886, 4.746, 13.101], [3.278, 8.552, 19.658], [9.955, 3.346, 17.649], [3.412, 10.165, 15.37], [5.008, 3.364, 14.433], [0.642, 5.997, 14.423], [6.611, 1.923, 19.546], [4.294, 8.241, 17.209], [3.006, 5.069, 15.546]]}, "run_times": ["melt and quench of 2 cells with the learned potential PET-MAD, 64 runs (174 atoms): 2,269 to 6,109 s each on 4 vCPUs (AMD EPYC, Intel Xeon).", "r²SCAN relaxation, 127 runs (174 atoms): 127 to 1,361 s each on 16 vCPUs (AMD EPYC, Intel Xeon).", "HSE06 single point, 4 runs (174 atoms): 421 to 807 s each on 16 vCPUs (AMD EPYC, Intel Xeon)."]}